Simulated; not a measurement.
{"formula": "CaMnAs2O7", "space_group": "P2_1/c", "property": "refractive index and optical absorption", "method": {"name": "r²SCAN+U by independent particles, moved to HSE06's gap, without excitons, local fields, phonons or spin–orbit coupling", "program": "dft", "known_error": "We have no test on magnets, and in our tests on 54 other crystals with direct gaps over 1.2 eV, it missed the refractive index measured below the gap by 3% on average."}, "notes": ["In a magnet one shift for all transitions is crude, and those within an ion's own shell, which colour many such crystals, are missing.", "The onsets share the error of HSE06's gap. In our tests on eight chalcogenides of divalent manganese, HSE06 missed the measured gap by 0.3 eV on average, and was about 1 eV too narrow in the one oxide.", "The remaining notes are on the crystal's structure and ground state.", "In our tests on oxides of divalent Mn or Ni, the gap in r²SCAN with a U was mostly too narrow, by up to 1.8 eV.", "r²SCAN+U can choose the wrong magnetic order, or give one to a crystal that really has none."], "caution": "The crystal's structure or ground state is in some doubt; see the notes after the results.", "values": {"refractive_index_at_long_wavelengths": 1.74, "electronic_permittivity": 3.02, "refractive_index_at_589_nm": 1.76, "refractive_index_at_589_nm_by_polarisation": {"at 39° from c": 1.73, "at 16° from a": 1.77, "along b": 1.78}, "birefringence_at_long_wavelengths": 0.047, "birefringence_at_589_nm": 0.05, "abbe_number": 42, "onset_of_direct_absorption_at_1_per_μm_eV": 4.56, "onset_above_band_gap_eV": 0.96, "onset_of_direct_absorption_at_10_per_μm_eV": 5.82, "direct_absorption_at_589_nm_per_μm": 0, "efficiency_of_an_ideal_solar_cell_0.5_μm_thick_by_direct_absorption_percent": 0.1}, "structure": {"cell": {"a": 7.53, "b": 9.101, "c": 9.624, "beta": 112.33}, "sites": [["Ca", "4e", 0.2391, 0.0662, 0.0905], ["Mn", "4e", 0.3042, 0.0591, 0.6865], ["As", "4e", 0.0707, 0.7357, 0.7582], ["As", "4e", 0.4723, 0.7111, 0.0385], ["O", "4e", 0.0473, 0.6235, 0.6151], ["O", "4e", 0.1284, 0.2373, 0.7029], ["O", "4e", 0.1509, 0.5961, 0.2497], ["O", "4e", 0.2434, 0.6513, 0.9192], ["O", "4e", 0.3761, 0.214, 0.551], ["O", "4e", 0.4647, 0.6194, 0.6042], ["O", "4e", 0.4808, 0.0814, 0.33]], "relaxed_in": "r²SCAN+U (U = 1.7 eV on Mn)", "starting_structure": "a calculated one from the Materials Project"}, "ground_state": {"method": "r²SCAN+U", "program": "dft", "energy_above_hull_meV_per_atom": 6, "magnetic_order": "antiferromagnetic"}, "notes_on_the_results": {"notes": ["Every transition is moved up by 1.05 eV, which makes the least direct gap 3.60 eV, as in HSE06. That is also its band gap.", "The transition across r²SCAN+U's least direct gap is forbidden or nearly so: its Kane energy 2|p|²/m is under 0.01 eV. The first transition at that point whose mean Kane energy is 1 eV or more lies 2.25 eV higher.", "Direct absorption that is under 1 per μm, but can still matter in a thick piece, begins at the least direct gap of 3.60 eV.", "Some polarisation reaches 1 per μm at 4.39 eV, and at 4.70 eV all of them do, a spread of 0.30 eV. The first polarisation lies at 18° from a and the last at 45° from c, 86° apart.", "Up to 11 eV, the mean ε₂, smoothed by 0.1 eV, has peaks of 0.47 at 5.1 eV and 2.7 at 8.5 eV.", "The remaining notes are on the crystal's structure and ground state.", "In rougher runs, whose k-points may differ, another magnetic order lies only 1.8 meV per Mn above the one that is given, and has a gap in r²SCAN+U that is about 0.3 eV narrower."]}, "run_times": {"this_property": ["HSE06 single point (88 atoms, 4 k-points, spin-polarised): 97 s on 32 vCPUs (AMD EPYC).", "r²SCAN+U single point with independent-particle optics (88 atoms, 36 k-points, 728 bands, k·p interpolation between the k-points, spin-polarised): 9.4 min on 16 vCPUs (AMD EPYC).", "r²SCAN+U single point with independent-particle optics (88 atoms, 36 k-points, 1 k-point for the optics, 216 empty bands, spin-polarised): 12 min on 16 vCPUs (AMD EPYC).", "Together these used 6.6 vCPU-hours."]}}